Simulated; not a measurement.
{"formula": "ZrTaZn4", "space_group": "F-43m", "property": "electric field gradients and quadrupole couplings", "method": {"name": "r²SCAN", "program": "dft", "known_error": "In our tests on 74 crystals, none a known magnet or with a U, 83 quadrupole couplings lay typically 10% from the measured ones, but small ones can be far off, and in four salts with nearly degenerate d orbitals Fe's Mössbauer splittings were mostly 1.6 to 3 times too large."}, "notes": ["The gradients are for atoms at rest. Vzz is the tensor's principal value of largest size. A coupling is the size of eQVzz/h, for the isotope's tabulated quadrupole moment Q (Stone, IAEA, INDC(NDS)-0833, 2021).", "Spin–orbit coupling is left out, which can move the gradients at and beside Ta. In our tests it moved some heavy elements' by next to nothing, and Bi's in Bi₂Se₃ by over half.", "The remaining notes are on the crystal's structure and ground state.", "The magnetic orders were compared without spin–orbit coupling, which is strong on Ta, and can change which is lowest.", "r²SCAN can give a metal moments that are too large, or that the real one lacks, and can choose the wrong order."], "caution": "Some of these results are doubtful; see the notes after them.", "structure": {"cell": {"a": 7.197}, "sites": [["Zr", "4a", 0, 0, 0], ["Ta", "4c", 0.25, 0.25, 0.25], ["Zn", "16e", 0.6245, 0.6245, 0.6245]], "relaxed_in": "r²SCAN", "starting_structure": "a calculated one from the Alexandria database"}, "values": {"sites": {"Zr": {"Vzz_1e21_V_per_m2": -2.36, "asymmetry": 0.0, "isotope": "91Zr", "quadrupole_coupling_size_MHz": 10.0, "highest_NQR_line_MHz": 3.01}, "Ta": {"Vzz_1e21_V_per_m2": -5.84, "asymmetry": 0.0, "isotope": "181Ta", "quadrupole_coupling_size_MHz": 447, "highest_NQR_line_MHz": 95.9}, "Zn": {"Vzz_1e21_V_per_m2": 4.88, "asymmetry": 0.0, "Vzz_axis": "along ⟨111⟩", "isotope": "67Zn", "quadrupole_coupling_size_MHz": 14.4, "highest_NQR_line_MHz": 4.32}}}, "ground_state": {"method": "r²SCAN", "program": "dft", "energy_above_hull_meV_per_atom": 44, "magnetic_order": "antiferromagnetic"}, "notes_on_the_results": {"notes": ["Among the atoms of Zn, Vzz lies along 4 different directions.", "At Zr and Ta, a coarser mesh of k-points may change the gradient by up to a quarter, or by 0.04 × 10²¹ V/m² where it is small.", "The gradients are those of the magnetic state, whose order, uneven filling of the orbitals or slight distortion can give a site a gradient or an asymmetry that the structure's symmetry forbids. Where it makes a site's atoms differ, the largest is given. Vzz runs from +4.02 to +4.88 at Zn. An NQR line leaves out the hyperfine field of that order, which would split it.", "The remaining notes are on the crystal's structure and ground state.", "In its magnetic order, a distortion strains the crystal by up to 0.8% and shifts atoms by up to 0.02 Å, which is averaged out in the structure that is given."]}, "run_times": {"this_property": ["r²SCAN single point with electric field gradients, 2 runs (12 atoms, spin-polarised): 29 s (500 k-points) and 51 s (1,323 k-points) on 16 vCPUs (AMD EPYC)."]}}